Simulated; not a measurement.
{"material": "amorphous As₂₂Sb₂₂Te₃₂Se₂₄", "nominal_atomic_percent": {"As": 22.0, "Sb": 22.0, "Se": 24.0, "Te": 32.0}, "how_its_cells_were_made": "A learned potential (a NEP) cooled 6 melts of about 100 atoms (starting temperature 1200 K) at 0.7 K/ps, under 0.3 GPa, and another, PET-MAD, annealed them. VASP, in r²SCAN+rVV10 without spin, then relaxed each glass's atoms and volume at 0 K. The melts were cooled under a load, which was chosen to bring six trial glasses near their measured densities. So fast a quench leaves more disorder than a real glass has, and the composition may really crystallise or unmix.", "cell": "Number 1 of 6. One cell's values scatter about the glass's.", "atoms_in_the_cell": {"As": 22, "Sb": 22, "Se": 24, "Te": 32}, "structure": {"method": "A learned potential's quench, last relaxed in r²SCAN+rVV10 by our DFT code.", "cubic_cell_side_angstrom": 14.684, "positions_angstrom": {"As": [[14.46, 1.41, 3.98], [3.26, 2.48, 13.8], [3.47, 0.32, 12.53], [4.75, 9.71, 2.4], [4.8, 11.89, 10.76], [1.19, 5.34, 10.78], [12.04, 5.44, 4.95], [0.87, 8.97, 2.04], [12.97, 10.7, 10.47], [10.8, 9.66, 9.9], [5.28, 11.41, 13.15], [1.2, 9.04, 4.51], [9.39, 7.93, 5.9], [2.88, 11.07, 13.73], [1.66, 12.05, 7.28], [2.99, 1.87, 1.49], [1.53, 14.54, 1.28], [8.27, 3.95, 8.51], [10.25, 1.57, 5.61], [1.77, 10.21, 10.51], [14.46, 8.71, 10.63], [13.49, 10.36, 2.12]], "Sb": [[6.83, 13.35, 9.67], [13.18, 8.57, 6.9], [11.87, 11.69, 13.92], [6.2, 10.16, 5.8], [9.99, 4.59, 1.65], [5.68, 3.03, 8.62], [11.49, 14.15, 8.95], [8.37, 8.04, 0.91], [7.43, 6.63, 11.1], [7.02, 2.44, 1.98], [9.02, 0.69, 12.19], [3.27, 0.15, 9.03], [3.96, 6.57, 8.3], [0.59, 2.6, 13.33], [10.91, 12.44, 4.3], [13.77, 2.57, 8.12], [11.06, 0.49, 0.65], [3.58, 2.16, 5.1], [5.47, 5.13, 14.49], [1.63, 5.37, 2.7], [13.6, 6.18, 13.6], [2.69, 8.43, 13.83]], "Se": [[10.0, 0.19, 3.65], [9.63, 5.77, 4.8], [10.82, 7.03, 1.14], [7.52, 8.34, 4.45], [13.47, 5.37, 11.11], [14.19, 11.86, 0.36], [11.44, 7.68, 8.66], [11.97, 3.75, 3.22], [11.92, 14.14, 13.04], [5.15, 8.35, 0.45], [5.0, 0.8, 2.41], [14.22, 6.88, 2.5], [8.55, 0.06, 0.01], [2.68, 10.84, 4.86], [6.56, 2.8, 14.1], [8.93, 12.93, 11.16], [1.16, 13.39, 9.41], [7.98, 5.89, 14.15], [2.34, 2.01, 7.43], [14.43, 1.48, 1.49], [2.12, 9.83, 8.17], [1.24, 5.24, 14.04], [14.43, 8.72, 13.07], [3.26, 8.39, 11.21]], "Te": [[13.01, 0.18, 6.65], [8.89, 4.24, 11.08], [7.73, 6.52, 8.27], [5.07, 13.78, 14.22], [11.28, 3.16, 14.23], [6.03, 0.94, 6.15], [7.87, 2.92, 5.29], [1.18, 5.93, 8.21], [8.72, 9.8, 13.38], [7.19, 12.37, 4.28], [5.63, 4.85, 2.61], [6.8, 11.27, 1.77], [6.42, 1.1, 11.06], [7.93, 10.47, 8.03], [4.18, 12.93, 7.13], [11.48, 9.13, 4.69], [13.15, 11.25, 7.9], [4.79, 5.08, 10.62], [13.79, 12.09, 4.11], [9.14, 0.1, 7.54], [10.34, 8.05, 11.96], [1.04, 14.31, 13.21], [1.87, 14.56, 4.35], [10.25, 11.6, 1.65], [1.5, 2.71, 10.6], [3.03, 7.14, 4.46], [4.94, 4.75, 6.39], [2.85, 11.38, 1.63], [11.66, 4.28, 7.31], [12.05, 1.9, 10.28], [5.82, 9.65, 9.75], [0.66, 3.76, 4.89]]}}, "density": {"method": "The volume that VASP's r²SCAN+rVV10 gave after the learned potential's quench.", "known_error": "It was about 4% under the measured density in 32 chalcogenide glasses and films.", "g_per_cm3": 5.4}, "thermal_conductivity": {"method": "Calculated by the harmonic theory of Allen and Feldman, in r²SCAN+rVV10 without spin, by our plane-wave PAW DFT code. That relaxed the cell's atoms again at its volume, to 0.003 eV/Å, and found its force constants by perturbation theory, at 300 eV and Γ. They were interpolated to 4×4×4 wavevectors, with the long-ranged forces of the Born charges. A mode's diffusivity sums its couplings to the others by the heat flux, and we gave that sum's delta function a Gaussian's standard deviation of 0.31 meV, which is four spacings of the lower half of the modes. The modes have Bose–Einstein statistics, and the structure is frozen at every temperature. Anharmonicity, the long free paths of sound waves, any electrons' heat and a film's interfaces are left out.", "known_error": "It usually reads low, and it failed its check on changes. For about 35 chalcogenide glasses and films at room temperature, it gave a median of about 0.75 of the measured value, and 0.6 to 1.15 for eight in ten. Most bulk selenides read about 0.7, as did Ge₂Sb₂Te₅, the best-measured film, while one laboratory's films and two Te-rich glasses mostly read high. It followed the changes among bulk Ge–Ga–Se glasses, but among like tellurides it did worse than assuming none. Other temperatures are unchecked, and many such glasses soften or crystallise below 600 K.", "at_300_k_w_per_m_k": 0.139, "along_x_y_and_z_at_300_k_w_per_m_k": [0.128, 0.143, 0.146], "by_temperature_w_per_m_k": {"100 K": 0.13, "150 K": 0.135, "200 K": 0.137, "250 K": 0.139, "300 K": 0.139, "400 K": 0.14, "500 K": 0.14, "600 K": 0.14}}, "dielectric_response": {"method": "Perturbation theory in r²SCAN+rVV10 by our DFT code, on one shifted k-point, with the ions' part from the harmonic modes at Γ. One soft mode can dominate that part in a cell.", "known_error": "These weren't checked against measurements, and defect levels in a quenched cell's gap can inflate them. In 99 chalcogenide cells the electronic constant was a median 6% above that of a method in VASP, and the static one 9%. In this cell, the program warned that the k-points may be too few for this response.", "electronic_dielectric_constant": 14.0, "static_dielectric_constant": 24.7, "mean_born_charges_e": {"As": 1.26, "Sb": 2.91, "Se": -2.06, "Te": -1.32}}, "run_times": ["r²SCAN+rVV10 relaxation, perturbation theory with a field and Allen–Feldman sums in our DFT code (100 atoms): 1,216 s on 16 vCPUs (AMD EPYC)."]}